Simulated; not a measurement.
{"formula": "Ba2NbVO6", "space_group": "I4/mmm", "property": "magnetocrystalline anisotropy and orbital moments", "method": {"name": "r²SCAN with spin–orbit coupling, by second variation with a local stand-in for r²SCAN's exchange–correlation kernel in the spins' response", "program": "dft", "known_error": "On insulators with first-row d³ or high-spin d⁵ ions in our tests, it missed the measured anisotropy by up to 0.35 meV per magnetic atom."}, "notes": ["The finest k-mesh has 1,960 points, with 149 empty bands and a smearing of 0.1 eV.", "The remaining notes are on the crystal's structure and ground state.", "In our tests on oxides, the gap in r²SCAN with a U missed measured ones by 0.5 eV on average, and was about as often too wide as too narrow.", "r²SCAN+U can choose the wrong magnetic order, or give one to a crystal that really has none."], "caution": "Some of these results are doubtful; see the notes after them.", "structure": {"cell": {"a": 5.687, "c": 8.216}, "sites": [["Ba", "4d", 0, 0.5, 0.25], ["Nb", "2a", 0, 0, 0], ["V", "2b", 0, 0, 0.5], ["O", "4e", 0, 0, 0.2429], ["O", "8h", 0.2498, 0.2498, 0]], "relaxed_in": "r²SCAN+U (U = 1 eV on V)", "starting_structure": "a calculated one from the Materials Project"}, "values": {"anisotropy_constant_MJ_per_m3": null}, "ground_state": {"method": "r²SCAN+U", "program": "dft", "energy_above_hull_meV_per_atom": 0, "magnetic_order": "antiferromagnetic"}, "notes_on_the_results": {"notes": ["None of the figures below is given as a value, since r²SCAN loses the gap that the crystal has in its ground state.", "Spin–orbit coupling is added to the collinear state by second variation. In r²SCAN the spin moments within atomic spheres are V ±1.44 μB. This calculation leaves out the U, so its moments and gap differ from the ground state's.", "The spins come out lying in the plane at right angles to c. Along c they cost 0.080 meV per magnetic atom more, so K = −0.096 MJ/m³, to within about 0.015 from the k-points and their smearing.", "Orbital moments within atomic spheres, in second variation, with the spins along c and then along a, and positive where parallel to the atom's spin: V −0.013 and −0.046 μB.", "In the calculated order, spins are parallel out to 5.69 Å, and opposed in all of the V–V pairs at 5.75 Å and in none at 8.04 Å. The real crystal's pattern can be another.", "The remaining notes are on the crystal's structure and ground state.", "The lowest calculated mixture of competing phases rests on the fitted energy of V, with which that metal's compounds are usually off by 0.1 eV for each of its atoms, and seldom by over 0.3. Alloys and other metal-rich compounds of V are left out in r²SCAN+U, and one of them might lower the mixture."]}, "run_times": {"this_property": ["r²SCAN single point with force-theorem magnetic anisotropy (20 atoms, 64 k-points, spin-polarised): 79 s on 4 vCPUs (AMD EPYC).", "r²SCAN single point with force-theorem magnetic anisotropy, 2 runs (20 atoms, 245 k-points, spin-polarised): 46 s and 3.6 min (1,960-point k-mesh for the non-self-consistent bands) on 16 vCPUs.", "pymatgen, Ewald sums of magnetic dipoles: 1 s on 4 vCPUs (Intel Xeon).", "Together these used 75 vCPU-minutes."]}}